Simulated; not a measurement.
{"formula": "Ta2B", "space_group": "I4/mcm", "property": "surface energy and work function", "of": {"face": "(1 0 0)", "termination": "Ta, with B at 0.96 Å beneath it as cut"}, "method": {"name": "r²SCAN on a slab", "program": "dft", "known_error": "In our r²SCAN tests, work functions were 0.2 eV too low on average and up to 0.7 (37 faces of 16 crystals), and five elements' mean surface energies within 21% of measurement; compounds' are untested."}, "notes": ["The surface stress is rough: in our test on one face of a metal, it went from 0.8 to 1.9 N/m with the mesh and the thickness.", "The cut breaks 42.6 Ta–Ta (2.79 to 3.05 Å) and 28.4 Ta–B (2.48 Å) bonds per nm², for the two new faces together.", "The slab is bare and stoichiometric. A learned potential (PET-OMat) chose its cut and starting positions, from which r²SCAN relaxed it, with its middle held. A reconstruction may have been missed, and no other thickness was tried.", "The values leave out spin–orbit coupling."], "structure": {"cell": {"a": 5.789, "c": 4.862}, "sites": [["Ta", "8h", 0.1667, 0.6667, 0], ["B", "4a", 0, 0, 0.25]], "relaxed_in": "r²SCAN", "starting_structure": "a measured one from the Crystallography Open Database", "slab": {"atoms": 30, "thickness_A": 14.5, "surface_cell": {"a": 4.86, "b": 5.79, "gamma": 90.0}}}, "values": {"surface_energy_J_per_m2": 4.14, "work_function_eV": 3.39, "tensile_surface_stress_averaged_over_directions_N_per_m": 2.7, "outer_atoms_move_out_from_slab_middle_A": {"Ta": -0.16}}, "ground_state": {"method": "r²SCAN", "program": "dft", "energy_above_hull_meV_per_atom": 33, "magnetic_order": "none"}, "notes_on_the_results": {"notes": ["Another cut of this face gives 3.44 J/m²."]}, "run_times": {"this_property": ["The learned potential PET-OMat, first guess at the structure, which DFT may not use (6 atoms): 7 s on 4 vCPUs (Intel Xeon).", "The learned potential PET-OMat, screening and relaxations of candidate slabs, 4 runs (at most 112 atoms): from 28 s (1 face) to 3.2 min (13 faces) on 16 vCPUs (AMD EPYC), summing to 5.4 min.", "r²SCAN relaxation in a fixed cell, 4 runs (cell with vacuum): from 81 s (24 atoms, 64 k-points, 4 steps) to 11 min (60 atoms, 32 k-points, 6 steps) on 16 vCPUs, summing to 16 min.", "r²SCAN single point, 5 runs: from 23 s (24 atoms, 144 k-points, cell with vacuum) to 90 s (60 atoms, 60 k-points, cell with vacuum) on 16 vCPUs, summing to 3.4 min.", "r²SCAN single point, 3 runs (6 atoms): from 15 s (2,304 k-points) to 71 s (2,760 k-points) on 4 vCPUs, summing to 1.7 min.", "Together these used 6.6 vCPU-hours.", "These runs were for 4 cuts of its faces together."]}}